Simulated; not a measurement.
{"formula": "Fe6PdPt3", "space_group": "P2_1/m", "property": "relaxed structure and formation energy", "method": {"name": "r²SCAN", "program": "dft", "known_error": "On magnetic metals in our tests, it missed measured formation enthalpies by 0.08 eV per atom and volumes by 2% on average. Its competing phases and elements may have used any of our builds. Put on one zero, their energies agreed within 0.13 meV per atom in nine of ten, but about one magnetic run in fifty ended in another state."}, "notes": ["A learned potential took the relaxation's first steps, and DFT finished it. No distortion of lower symmetry was looked for, except any that an order of spins or orbitals brings, so the crystal may be unstable against one.", "The values with spin–orbit coupling rest on a further run, with no atom moved and the spins started along c. All the others leave it out.", "The hull is built from a list of measured and predicted phases of these elements, in the same method. Most of those were relaxed by a learned potential and then loosely by DFT, which in a few left the potential's cell as it was.", "In our tests the cohesive energies of 22 transition metals missed by 0.4 eV per atom on average, and a compound carries its elements' errors in proportion.", "The states at the Fermi level are averaged over about 0.1 eV.", "A label such as Fe1 counts that element's sites, in the structure's order.", "The formation energy is relative to ferromagnetic bcc Fe, fcc Pd (ferromagnetic in r²SCAN, unlike the real metal; the moments lower that metal by about 10 meV per Pd atom) and fcc Pt.", "Our list of phases has no other structure of this formula, so none was compared.", "r²SCAN puts the magnetic metals Cr, Fe and Co too low in energy beside many of their compounds, so one that has been made can seem unstable, most of all where that element is among its competing phases. In our tests, the formation energies of CoSb, Co₂P, Zr₂Co, HfCo₂, FeGe, FeSi and Cr₃Si lay about 0.1 to 0.2 eV per atom above measured ones, but those of Pt's alloys with Cr or Fe (CrPt₃, FePt, FePt₃ and Fe₃Pt) lay about as far below.", "r²SCAN can give a metal moments that are too large, or that the real one lacks, and can choose the wrong order."], "structure": {"cell": {"a": 7.16, "b": 4.374, "c": 9.45, "beta": 112.8}, "sites": [["Fe", "2e", 0.0234, 0.25, 0.1749], ["Fe", "2e", 0.0322, 0.25, 0.6893], ["Fe", "2e", 0.2087, 0.25, 0.9693], ["Fe", "2e", 0.4028, 0.25, 0.7715], ["Fe", "2e", 0.6268, 0.25, 0.5815], ["Fe", "2e", 0.8271, 0.25, 0.3882], ["Pd", "2e", 0.6148, 0.25, 0.0784], ["Pt", "2e", 0.2095, 0.25, 0.4709], ["Pt", "2e", 0.4258, 0.25, 0.2804], ["Pt", "2e", 0.81, 0.25, 0.8781]], "relaxed_in": "r²SCAN", "before_relaxation": {"source": "a calculated one from the Alexandria database", "space_group": "P2_1/m", "cell": {"a": 7.122, "b": 4.392, "c": 9.378, "beta": 111.16}, "sites": [["Fe", "2e", 0.0128, 0.25, 0.171], ["Fe", "2e", 0.0235, 0.25, 0.6825], ["Fe", "2e", 0.2032, 0.25, 0.9663], ["Fe", "2e", 0.3967, 0.25, 0.7679], ["Fe", "2e", 0.6175, 0.25, 0.5737], ["Fe", "2e", 0.8187, 0.25, 0.3823], ["Pd", "2e", 0.612, 0.25, 0.0752], ["Pt", "2e", 0.2053, 0.25, 0.4695], ["Pt", "2e", 0.4196, 0.25, 0.2767], ["Pt", "2e", 0.8087, 0.25, 0.8732]]}}, "values": {"formation_energy_eV_per_atom": -0.187, "energy_above_hull_meV_per_atom": 61, "cohesive_energy_eV_per_atom": 5.1, "band_gap_eV": 0.0, "states_at_fermi_level_per_eV_per_atom": 0.53, "unenhanced_sommerfeld_coefficient_mJ_per_K2_per_mol_of_atoms": 1.25, "density_g_per_cm3": 12.5, "volume_Å3_per_atom": 13.64, "magnetic_order": "ferromagnetic", "kind_of_order_is_decided_in_this_method": true, "net_moment_μB_per_formula_unit": 20.08, "formation_energy_with_spin_orbit_eV_per_atom": -0.18, "band_gap_with_spin_orbit_eV": 0.0, "states_at_fermi_level_with_spin_orbit_per_eV_per_atom": 0.54, "dimensions_of_bonding": 3, "is_polar": false, "nearest_neighbours_Å": {"Fe–Fe": 2.45, "Fe–Pt": 2.54, "Fe–Pd": 2.64}, "neighbours": {"Fe1": "5 Pt at 2.59 to 2.66 Å, 6 Fe at 2.64 to 2.87 Å and 1 Pd at 2.71 Å [anticuboctahedron]", "Fe2": "8 Fe at 2.45 to 2.68 Å and 4 Pt (2 at 2.81 and 2 at 2.83 Å) [anticuboctahedron]", "Fe3": "5 Fe at 2.45 to 2.77 Å, 4 Pt (1 at 2.64, 2 at 2.65 and 1 at 2.74 Å) and 3 Pd (2 at 2.65 and 1 at 2.68 Å) [anticuboctahedron]", "Fe4": "5 Fe at 2.46 to 2.83 Å, 4 Pt (1 at 2.63, 2 at 2.65 and 1 at 2.69 Å) and 3 Pd (2 at 2.64 and 1 at 2.70 Å) [anticuboctahedron]", "Fe5": "7 Pt at 2.59 to 2.76 Å and 5 Fe at 2.68 to 2.88 Å [anticuboctahedron]", "Fe6": "4 Pt (1 at 2.54, 2 at 2.63 and 1 at 2.65 Å), 7 Fe at 2.63 to 2.87 Å and 1 Pd at 2.73 Å [anticuboctahedron]", "Pd": "8 Fe at 2.64 to 2.73 Å, 2 Pt at 2.73 and 2.75 Å and 2 Pd at 2.79 Å [anticuboctahedron]", "Pt1": "11 Fe at 2.54 to 2.83 Å and 1 Pt at 2.79 Å [anticuboctahedron]", "Pt2": "8 Fe at 2.64 to 2.74 Å, 1 Pd at 2.73 Å and 3 Pt (1 at 2.79 and 2 at 2.81 Å) [anticuboctahedron]", "Pt3": "9 Fe at 2.59 to 2.81 Å, 1 Pd at 2.75 Å and 2 Pt at 2.81 Å [anticuboctahedron]"}, "lowest_mixture_of_other_formulas": [{"formula": "Fe3Pt", "space_group": "Pm-3n", "share_of_atoms": 0.4, "formation_energy_eV_per_atom": -0.207, "structure_is_from": "Alexandria"}, {"formula": "Fe2PdPt", "space_group": "Cmmm", "share_of_atoms": 0.4, "formation_energy_eV_per_atom": -0.242, "structure_is_from": "Alexandria"}, {"formula": "FePt", "space_group": "P4/mmm", "share_of_atoms": 0.2, "formation_energy_eV_per_atom": -0.341, "structure_is_from": "the Materials Project"}], "energy_above_that_mixture_meV_per_atom": 61}, "notes_on_the_results": {"notes": ["The Fe₃Pt in the mixture lies 52 meV per atom below a measured form, which is in space group Pm-3m (COD 1523353)."]}, "run_times": {"relaxation_and_ground_state": ["The learned potential PET-OMat, first guess at the structure, which DFT may not use (20 atoms): 12 s on 4 vCPUs (AMD EPYC).", "r²SCAN single point (20 atoms, 36 k-points, spin-polarised): 43 s on 4 vCPUs (Intel Xeon).", "r²SCAN single point, 54 runs: from 7 s (20 atoms, 180 k-points, light settings) to 2.7 min (40 atoms, 168 k-points, spin-polarised) on 16 vCPUs, summing to 54 min.", "r²SCAN relaxation, 5 runs (spin-polarised): from 49 s to 2.8 min (both of those: 40 atoms, 72 k-points, 7 steps) on 16 vCPUs, summing to 8.6 min.", "r²SCAN single point with band energies, 2 runs (20 atoms, 324 k-points, bands at 126 k-points, spin-polarised): 1.7 to 1.9 min each on 16 vCPUs (Intel Xeon).", "r²SCAN single point with density of states (20 atoms, 72 k-points, 576-point k-mesh for the density of states, spin-polarised): 29 s on 16 vCPUs (AMD EPYC).", "r²SCAN+SOC single point with density of states (20 atoms, 72 k-points, 576-point k-mesh for the density of states): 4.3 min on 16 vCPUs (Intel Xeon).", "Together these used 19 vCPU-hours."]}}